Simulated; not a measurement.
{"formula": "NaEuTlSn", "space_group": "F-43m", "property": "band gap", "method": {"name": "HSE06, without phonons or spin–orbit coupling", "program": "dft", "known_error": "In our tests on three rock-salt chalcogenides of divalent europium, HSE06's gap was 1 to 1.5 eV narrower than the measured one, and we have no test on its other compounds."}, "notes": ["Whether the gap is direct is judged in the zone of the magnetic cell, which is twice as large as the crystal's primitive cell and folds its bands.", "Spin–orbit coupling, which is left out, may narrow or close this gap.", "In our tests on 202 insulators with thallium, it took 0.15 eV off the gap in the median, and up to 1.0.", "HSE06 with spin–orbit coupling isn't set up here for magnets.", "The remaining notes are on the crystal's structure and ground state.", "r²SCAN puts Eu's filled 4f levels too high, which narrows the gap of a compound of divalent Eu or closes it, and its volume can be 5% too small.", "r²SCAN can choose the wrong magnetic order in a metal."], "caution": "The crystal's structure or ground state is in some doubt; see the notes after the results.", "structure": {"cell": {"a": 7.706}, "sites": [["Na", "4a", 0, 0, 0], ["Eu", "4b", 0.5, 0.5, 0.5], ["Tl", "4c", 0.25, 0.25, 0.25], ["Sn", "4d", 0.75, 0.75, 0.75]], "relaxed_in": "r²SCAN", "starting_structure": "a calculated one from the Alexandria database"}, "values": {"band_gap_eV": 0.05, "gap_type": "indirect", "least_direct_gap_eV": 0.33, "band_gap_with_spin_orbit_eV": null}, "ground_state": {"method": "r²SCAN", "program": "dft", "energy_above_hull_meV_per_atom": 24, "band_gap_eV": 0.0, "band_gap_with_spin_orbit_eV": 0.0, "magnetic_order": "antiferromagnetic", "kind_of_order_is_decided_in_this_method": false}, "notes_on_the_results": {"notes": ["The remaining notes are on the crystal's structure and ground state.", "The magnetic order is undecided, since the lowest states are too close to rank with confidence.", "Spin–orbit coupling takes the ground state's density of states at the Fermi level from 0.12 to 0.20 per eV per atom."]}, "run_times": {"this_property": ["HSE06 single point with band energies, 5 runs (8 atoms, 64 k-points, spin-polarised): from 54 s (bands at 8 k-points) to 1.8 min (bands at 9 k-points) on 16 vCPUs (Intel Xeon), summing to 7.0 min.", "PBEsol+U single point, 2 runs (8 atoms, 18 k-points, spin-polarised): 12 to 16 s each on 4 vCPUs (Intel Xeon).", "PBEsol+U search for the lowest filling of the orbitals (8 atoms, 18 k-points, spin-polarised, light settings): 48 s on 4 vCPUs (Intel Xeon).", "Together these used 2.0 vCPU-hours."]}}